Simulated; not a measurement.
{"property": "migration barrier of a dopant or an impurity", "host": "HfZrO4", "host_structure": "ordered ferroelectric", "guest": "N", "defect": "interstitial N", "charge": -3, "unpaired_electrons": 0, "choice_of_charge": "A rough first look in r²SCAN tried the charges +3, +1, −1 and −3. This one was taken as the lowest of those over part of the gap. It needn't be the stable one at a given Fermi level.", "definition": "The highest point of the lowest path that was found on which the guest can travel without end in at least one direction, counted from the defect's lowest form (a form is a relaxed local minimum), at a fixed charge and spin. As for diffusion in equilibrium, the path needn't pass through that form, though a guest that starts there has to get out of it first. The guest may take a host atom's site while that atom stays beside it (within 3.3 Å for the lowest form, unless the path has a lower one, and about 4.7 Å on the way, or 0.3 Å more in the larger cell). It leaves out the energy to form the defect, and any trapping at others.", "method": "Plane-wave PAW DFT in our DFT code, on the host's r²SCAN lattice, with the supercell fixed and all atoms free. Forms were relaxed from many starts and joined by climbing-image elastic bands, in r²SCAN at 420 eV, in 96 sites with one mean-value k-point. The search then went on from its low forms and hops in 240 sites with the Γ point. In all it took 264 relaxations and 219 bands in r²SCAN. r²SCAN's barrier is from single points on the deciding structures, at 520 eV with one mean-value k-point. HSE06's adds to each of those the change from r²SCAN to HSE06 in the 96-site cell, where both relaxed the forms and the bands. HSE06 had no search of its own. The barrier has no spin polarisation. Single points at 420 eV, with the searches' k-points, then tested the lowest form and the highest saddle against r²SCAN's triplet and, if that lay under 2.5 eV above, against a start with opposite spins. Warnings about magnetism can come from those. A charged cell has a uniform background, and no correction, which would nearly cancel in a barrier. There is no zero-point, thermal, spin–orbit or added dispersion term.", "known_errors": "Against measured barriers of interstitials, r²SCAN missed 13 in covalent semiconductors, mostly silicon, by 0.11 eV on average (at worst 0.75 too low); 5 of H, Li and He in TiO₂, SnO₂ and In₂O₃ by 0.42 eV on average (at worst 1.15 too low); and 10 loosely measured ones, most in nitrides, by 0.43 eV on average (at worst 1.15 too low). HSE06 did about as well. None was of a halogen or in HfO₂, ZrO₂ or Al₂O₃, and a measured barrier can include trapping or be along a harder direction. The search can miss a lower form or path. A second one, with other random starts and twice the effort, moved 3 of 97 barriers by over 0.1 eV. VASP, on the same structures, came within 0.02 eV of 18 r²SCAN barriers of closed-shell defects in hosts with a gap, on average, and 0.11 at worst.", "migration_barrier_eV": {"r2SCAN": 1.26, "HSE06": 1.3}, "r2SCAN_barrier_is_for_travel": "along [1 0 0]", "directions": {"about": "These are r²SCAN's as relaxed, and those by extent count from form A. Directions and planes are in the conventional cell, and stand for their equivalents, which together may span more dimensions than one path does. All but the lowest had a lighter search, and so are upper bounds.", "r2SCAN_barriers_by_extent_of_travel_eV": {"along [1 0 0]": 1.26, "within the (0 1 0) plane": 1.32, "in all three dimensions": 2.05}, "if_it_never_rests_on_a_host_site": {"r2SCAN_barrier_eV": 0.73, "from_a_form_whose_r2SCAN_energy_is_eV": 0.59, "which_is": "N 0.9 Å from a site of O, with a displaced O atom 2.3 Å from it. Nearest to the guest are 2 Hf at 2.06 to 2.13 Å, 2 Zr at 2.10 to 2.24 Å and 4 O at 2.32 to 2.53 Å."}}, "path": {"about": "Structures and energies here are r²SCAN's as relaxed, before the final single points, and energies count from form A. A letter stands for all of a form's copies by symmetry, and a hop may be taken either way. Up to five of the lowest forms are listed, with those on the path. Other atoms than those named may lie well off their sites.", "forms": {"A": {"r2SCAN_energy_eV": 0.0, "is": "N on a site of O, with a displaced O atom 2.8 Å from it. Nearest to the guest are 2 Zr at 2.10 to 2.19 Å, 2 Hf at 2.10 to 2.15 Å and 1 O at 2.61 Å."}, "B": {"r2SCAN_energy_eV": 0.01, "is": "N on a site of O, with a displaced O atom 2.8 Å from it. Nearest to the guest are 2 Zr at 2.10 to 2.16 Å and 2 Hf at 2.10 to 2.19 Å."}, "C": {"r2SCAN_energy_eV": 0.07, "is": "N on a site of O, with a displaced O atom 3.3 Å from it. Nearest to the guest are 2 Hf at 2.10 to 2.21 Å and 2 Zr at 2.14 to 2.18 Å."}, "D": {"r2SCAN_energy_eV": 0.09, "is": "N on a site of O, with a displaced O atom 2.9 Å from it. Nearest to the guest are 2 Hf at 2.11 to 2.16 Å, 2 Zr at 2.12 to 2.17 Å and 2 O at 2.58 to 2.60 Å."}, "E": {"r2SCAN_energy_eV": 0.13, "is": "N on a site of O, with a displaced O atom 3.0 Å from it. Nearest to the guest are 2 Hf at 2.11 to 2.17 Å, 2 Zr at 2.12 to 2.16 Å and 3 O at 2.60 to 2.62 Å."}, "F": {"r2SCAN_energy_eV": 0.34, "is": "N on a site of O, with a displaced O atom 3.1 Å from it. Nearest to the guest are 2 Hf at 2.01 to 2.10 Å and 1 Zr at 2.08 Å."}, "G": {"r2SCAN_energy_eV": 0.36, "is": "N on a site of O, with a displaced O atom 3.2 Å from it. Nearest to the guest are 2 Zr at 2.00 to 2.10 Å and 1 Hf at 2.09 Å."}, "H": {"r2SCAN_energy_eV": 0.43, "is": "N 0.6 Å from a site of O, with a displaced O atom 4.4 Å from it. Nearest to the guest are 2 Hf at 2.06 to 2.14 Å, 1 Zr at 2.07 Å, 1 Zr at 2.37 Å and 1 O at 2.52 Å."}, "I": {"r2SCAN_energy_eV": 0.48, "is": "N 0.6 Å from a site of O, with a displaced O atom 4.5 Å from it. Nearest to the guest are 2 Zr at 2.05 to 2.14 Å, 1 Hf at 2.07 Å, 1 Hf at 2.37 Å and 2 O at 2.50 to 2.56 Å."}, "J": {"r2SCAN_energy_eV": 0.59, "is": "N 0.9 Å from a site of O, with a displaced O atom 2.3 Å from it. Nearest to the guest are 2 Hf at 2.06 to 2.13 Å, 2 Zr at 2.10 to 2.24 Å and 4 O at 2.32 to 2.53 Å."}, "K": {"r2SCAN_energy_eV": 0.59, "is": "N 0.5 Å from a site of O, with a displaced O atom 2.5 Å from it. Nearest to the guest are 2 Zr at 2.01 to 2.02 Å, 1 Hf at 2.18 Å and 1 O at 2.48 Å."}, "L": {"r2SCAN_energy_eV": 0.62, "is": "N 0.4 Å from a site of O, with a displaced O atom 2.5 Å from it. Nearest to the guest are 2 Hf at 2.02 to 2.03 Å, 1 Zr at 2.14 Å and 1 O at 2.48 Å."}, "M": {"r2SCAN_energy_eV": 0.62, "is": "N 0.8 Å from a site of O, with a displaced O atom 2.3 Å from it. Nearest to the guest are 2 Zr at 2.06 to 2.13 Å, 2 Hf at 2.10 to 2.25 Å and 4 O at 2.30 to 2.53 Å."}, "N": {"r2SCAN_energy_eV": 0.95, "is": "N between the sites. Nearest to the guest are 2 Zr at 2.00 to 2.05 Å, 1 Hf at 2.07 Å and 1 O at 2.38 Å."}, "O": {"r2SCAN_energy_eV": 1.01, "is": "N between the sites. Nearest to the guest are 2 Zr at 2.03 to 2.04 Å, 1 Hf at 2.07 Å and 4 O at 2.35 to 2.53 Å."}, "P": {"r2SCAN_energy_eV": 1.02, "is": "N 0.9 Å from a site of O, with a displaced O atom 2.5 Å from it. Nearest to the guest are 2 Hf at 2.08 to 2.09 Å, 2 Zr at 2.23 to 2.40 Å and 3 O at 2.47 to 2.59 Å."}, "Q": {"r2SCAN_energy_eV": 1.03, "is": "N between the sites. Nearest to the guest are 2 Hf at 2.00 to 2.05 Å, 1 Zr at 2.05 Å and 1 O at 2.39 Å."}, "R": {"r2SCAN_energy_eV": 1.11, "is": "N between the sites. Nearest to the guest are 2 Hf at 2.02 to 2.03 Å, 1 Zr at 2.08 Å and 4 O at 2.41 to 2.52 Å."}}, "hops": [{"hop": 1, "between": ["L", "F"], "largest_moves": "O by 2.1 Å", "r2SCAN_energies_along_it_eV": [0.62, 0.78, 1.02, 1.22, 0.99, 0.5, 0.34]}, {"hop": 2, "between": ["P", "L"], "largest_moves": "O by 1.1 Å and N by 0.5 Å", "r2SCAN_energies_along_it_eV": [1.02, 1.12, 1.0, 0.73, 0.62]}, {"hop": 3, "between": ["R", "P"], "largest_moves": "O by 0.7 Å, Zr by 0.6 Å and N by 0.4 Å", "r2SCAN_energies_along_it_eV": [1.11, 1.13, 1.1, 1.04, 1.02]}, {"hop": 4, "between": ["Q", "R"], "largest_moves": "O by 0.7 Å and N by 0.4 Å", "r2SCAN_energies_along_it_eV": [1.03, 1.08, 1.15, 1.14, 1.11]}, {"hop": 5, "between": ["Q", "J"], "largest_moves": "N by 1.5 Å", "r2SCAN_energies_along_it_eV": [1.03, 1.1, 1.15, 1.19, 1.07, 0.96, 0.72, 0.59]}, {"hop": 6, "between": ["J", "I"], "largest_moves": "O by 1.2 Å", "r2SCAN_energies_along_it_eV": [0.59, 0.64, 0.73, 0.56, 0.48]}, {"hop": 7, "between": ["I", "G"], "largest_moves": "O by 1.9 Å and N by 0.8 Å", "r2SCAN_energies_along_it_eV": [0.48, 0.57, 1.02, 0.81, 0.54, 0.36]}, {"hop": 8, "between": ["K", "G"], "largest_moves": "O by 1.9 Å", "r2SCAN_energies_along_it_eV": [0.59, 0.84, 1.07, 0.83, 0.48, 0.36]}, {"hop": 9, "between": ["O", "K"], "largest_moves": "O by 1.7 Å and N by 0.9 Å", "r2SCAN_energies_along_it_eV": [1.01, 1.16, 1.13, 1.11, 0.68, 0.59]}, {"hop": 10, "between": ["O", "N"], "largest_moves": "O by 0.6 Å", "r2SCAN_energies_along_it_eV": [1.01, 1.01, 1.01, 0.97, 0.95]}, {"hop": 11, "between": ["N", "M"], "largest_moves": "N by 1.6 Å", "r2SCAN_energies_along_it_eV": [0.95, 1.02, 1.14, 1.26, 1.07, 0.81, 0.62], "is_the_highest": true}, {"hop": 12, "between": ["M", "H"], "largest_moves": "O by 1.2 Å", "r2SCAN_energies_along_it_eV": [0.62, 0.64, 0.74, 0.56, 0.43]}, {"hop": 13, "between": ["H", "F"], "largest_moves": "O by 1.8 Å and N by 0.7 Å", "r2SCAN_energies_along_it_eV": [0.43, 0.55, 0.9, 0.74, 0.53, 0.34]}], "a_sequence_of_hops_that_repeats": [1, 2, 3, 4, 5, 6, 7, 8, 9, 10, 11, 12, 13], "at_the_highest_saddle": "Nearest to the guest are 2 Zr at 2.00 to 2.01 Å, 1 Hf at 2.11 Å and 2 O at 2.42 to 2.46 Å.", "r2SCAN_top_of_the_lowest_path_found_that_passes_through_A_as_relaxed_eV": 1.87}, "r2SCAN_as_relaxed_by_sites_in_the_supercell_eV": {"96": 1.48, "240": 1.26, "96, for the larger cell's form and saddle": 1.48}, "structures": {"about": "The cells are the host's r²SCAN ones. The atoms are those within 4.5 Å of the guest, in Å from it, as r²SCAN relaxed them. The saddle needn't lie beside the lowest form.", "space_group": "Pc (7)", "conventional_cell_ang": [[5.079, 0.0, 0.0], [0.0, 5.051, 0.0], [-0.016, 0.0, 5.266]], "supercell_ang": [[10.173, -10.103, -5.266], [-10.173, -10.103, 5.266], [-5.046, -10.103, -10.531]], "lowest_form": ["N 0.00 0.00 0.00", "Zr 1.37 1.27 0.96", "Hf -1.22 -1.01 1.38", "Hf -1.32 1.26 -1.14", "Zr 1.26 -0.97 -1.50", "O -2.60 -0.11 -0.15", "O 2.66 -0.28 -0.09", "O -0.03 0.36 -2.65", "O -0.02 0.26 2.72", "O 1.81 1.83 -1.02", "O -0.19 2.85 -0.45", "O 0.58 -2.08 1.94", "O 0.62 -2.78 -0.70", "O -2.27 2.30 0.53", "O -1.93 -2.75 0.53", "O -2.54 0.29 2.47", "O 2.54 0.29 2.49", "O -1.97 -2.10 -2.11", "O 0.71 2.97 1.93", "O -2.55 0.24 -2.80", "O 2.58 0.22 -2.84", "O 0.56 -2.05 -3.31", "Zr 1.27 -1.08 3.72", "Hf -1.22 -3.75 -1.20", "Zr 1.31 -3.76 1.08", "Hf -1.25 -1.06 -3.84", "O 3.51 2.15 0.72", "Hf -1.12 3.84 1.25", "Hf 3.82 1.30 -1.18", "O -2.12 2.88 -2.23", "Zr -3.90 1.24 1.10", "Hf 3.83 -1.09 1.43", "Zr -3.82 -1.08 -1.56", "O -1.97 -2.10 3.17", "Zr 1.38 3.78 -1.48", "O 3.20 -2.85 0.58", "O 3.17 -2.12 -2.10", "Hf -1.27 1.26 4.04", "O 0.62 2.97 -3.31"], "highest_saddle": ["N 0.00 0.00 0.00", "Zr -1.02 -1.10 1.32", "Zr -1.05 1.45 -0.92", "Hf 1.67 -1.09 -0.70", "O 2.02 -0.49 1.23", "O -2.45 0.19 -0.02", "O 1.86 0.71 -1.65", "O 0.29 2.61 0.27", "O 0.27 -2.61 0.30", "Hf 1.61 1.44 1.73", "O -1.74 0.51 2.39", "O 0.25 -2.11 -2.38", "O -1.69 0.53 -2.78", "O -2.34 -2.46 0.38", "O -2.26 2.65 0.48", "O 0.20 -2.11 2.85", "O 0.84 0.52 3.46", "O 0.26 2.75 -2.37", "O 2.80 2.49 0.35", "Zr -1.01 -3.47 -1.15", "O -2.33 -2.10 -2.17", "O 2.82 -2.68 0.34", "O 3.89 -0.41 -0.50", "Hf -3.72 -1.17 -0.80", "Zr -1.02 -1.14 -3.74", "O 0.25 2.89 2.87", "Hf -3.51 1.40 1.69", "Hf 1.65 1.56 -3.47", "O 2.80 -2.11 -2.29", "Hf 1.50 -3.48 1.80", "Hf 1.52 3.86 -0.85", "Zr -0.98 3.93 1.52", "O 0.87 -0.14 -4.26", "O -2.33 2.95 -2.23", "O 3.74 0.77 2.26", "Zr 4.05 -1.12 1.45", "Zr 4.03 1.47 -1.26", "Zr -1.03 1.54 4.08", "O -2.39 -2.21 3.10"]}, "warnings_in_any_run_including_those_set_aside": {"cutoff_below_recommended": "The cutoff of 420 eV is below the recommended 500 eV.", "changed_orbitals": "An atom's p, d or f electrons moved to other orbitals or atoms between two SCF runs.", "neb_end_point": "The first end point has a residual force of 0.376 eV/Å, so the barrier from this end point is underestimated.", "barrier_in_doubt": "The path is highest at an end point, so it has no barrier, to the accuracy of force_tolerance."}, "run_times": ["a first look at one charge, with several r²SCAN relaxations side by side, in our DFT code (97 atoms): 741 s on 16 vCPUs (AMD EPYC).", "a stretch of the search, which is many r²SCAN relaxations and elastic bands, in our DFT code, 7 runs (97 to 241 atoms): 5,446 to 6,428 s each on 16 vCPUs (AMD EPYC).", "r²SCAN single point, in our DFT code, 2 runs (97 atoms): 30 to 41 s each on 16 vCPUs (AMD EPYC).", "r²SCAN single point, at the higher cutoff and on the finer mesh, in our DFT code, 8 runs (241 atoms): 97 to 145 s each on 16 vCPUs (AMD EPYC).", "relaxations in r²SCAN and then in HSE06, in our DFT code, 3 runs (97 atoms): 123 to 138 s each on 16 vCPUs (AMD EPYC).", "elastic bands in r²SCAN and then in HSE06, with their ends' relaxations, in our DFT code, 5 runs (97 atoms): 496 to 597 s each on 16 vCPUs (AMD EPYC).", "HSE06 single point, in our DFT code (97 atoms): 78 s on 16 vCPUs (AMD EPYC).", "r²SCAN single points that test a closed shell against spin-polarised states, in our DFT code, 3 runs (97 to 241 atoms): 72 to 241 s each on 16 vCPUs (AMD EPYC)."]}